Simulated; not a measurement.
{"reaction": "[Zr(OMe)4]2 → 2 Zr(OMe)4", "what": "Splitting the dimer of tetramethoxozirconium, in the gas", "ligands": {"OMe": "methoxo"}, "about": "Each species is calculated as one uncharged molecule in vacuum, in its lowest form found, whatever its form in a real solid, liquid or vapour. Molecules are chosen to fill series, and some have never been made.", "series": ["Splitting the dimer of M(OMe)4, in the gas", "Splitting the dimer of ZrZ4, in the gas"], "method": {"program": "The DFT code, in Gaussian basis sets, with all electrons and scalar relativity (X2C).", "structures": "Shapes, conformers and spins were searched with the learned potential OrbMol-v2. The lowest few of each spin were then relaxed in PBE0-D3(BJ), which also gave the harmonic vibrations. That used x2c-TZVPPall on C and H, and the energies' basis on other atoms.", "energies": "Single points on those structures, each with a search for lower electronic states, in x2c-TZVPPall (quadruple zeta from K on) with added diffuse functions, and with no counterpoise correction. Open shells are unrestricted, and so is a singlet where that lowers it. Each species has the spin that is lowest in ωB97M-V, which is the main method. ωB97M(2) is a double hybrid.", "thermal_terms": "An ideal gas at 1 bar, of rigid rotors with PBE0-D3(BJ)'s unscaled harmonic vibrations. The entropy of modes under about 100 cm⁻¹ is damped by Grimme's formula. Only one conformer counts, so entropies and free energies of floppy molecules are rough. All the methods share these terms, and the spin–orbit shift.", "charges_and_bond_orders": "Intrinsic charges and spin populations come from the DFT code's own form of intrinsic atomic orbitals, and bond orders are Wiberg–Mayer indices in similar orbitals.", "spin_orbit_coupling": "Its shift is that of self-consistent two-component PBE0, in a triple-zeta basis with spin–orbit core potentials on heavy atoms. A light degenerate radical has its first-order lowering instead, and a free F, Cl or Br atom has its hydride's shift plus that lowering (an atom's from the DFT code's built-in PBE atom)."}, "check_against_measurements": "This reaction counts as unchecked, as the check had too few cases like it. On 20 measured enthalpies of splitting dimers (halides of Li, Na, K, Al, Ga, In, Sn and Fe, and Al2Me6), ωB97M-V is off by a mean of 5 kJ/mol (3.1%), and passes the marks that were set beforehand.", "check_of_the_search": "Of 139 random reactions that were searched again, with 2.5 times the effort and other random starts, 0 of 263 species and 2 of 32 saddles came out over 4 kJ/mol lower. The largest fall in a barrier was 41 kJ/mol (13%). The reaction enthalpies moved by a mean of 0.1 kJ/mol (0.04%). That leaves out 1 whose repeat hadn't ended.", "products_less_reactants": {"enthalpy_at_298_K_kJ_per_mol": {"ωB97M-V": 138.7, "PBE0-D3(BJ)": 124.6, "r²SCAN-D4": 133.5, "ωB97M(2)": 140.2}, "agreement": "The 4 values agree on its sign. They span 16 kJ/mol, or 11% of ωB97M-V's.", "its_parts_kJ_per_mol": {"ωB97M-V electronic energy": 144.1, "spin–orbit shift": 0.0, "PBE0-D3(BJ) zero-point energy": -6.4, "heating to 298 K": 1.0}, "PBE0-D3(BJ)_entropy_at_298_K_J_per_mol_K": 167, "ωB97M-V_Gibbs_energy_at_1_bar_kJ_per_mol": {"298 K": 89, "500 K": 55, "700 K": 23}, "D3(BJ)_dispersion's_part_of_PBE0's_value_kJ_per_mol": 33.6}, "ceilings_on_the_rate": {"method": "A rough ceiling, as no path was searched: the equilibrium constant, times the rate at which the two products would rejoin if every collision of hard spheres 5 Å across did so, and at most kT/h. A barrier to rejoining, a change of spin or the need to line up makes the real rate lower, perhaps by powers of ten. It's the forward rate alone, in the high-pressure limit, so a small molecule at a reactor's pressure can be far slower, and a surface far faster. The rates aren't checked against measurements, and an error of 10 kJ/mol changes one 8-fold at 300 °C. The methods share their entropies, whose error can be tenfold too, and isn't in the spread.", "200 °C": {"log10_of_the_rate_per_s": {"ωB97M-V": 2.7, "PBE0-D3(BJ)": 4.2, "r²SCAN-D4": 3.2, "ωB97M(2)": 2.5}, "spread_across_methods_in_powers_of_ten": 1.7, "in_ωB97M-V": {"set_by": "the products' parting", "ΔH_kJ_per_mol": 136, "log10_of_the_prefactor_of_exp(−ΔH/RT)_per_s": 17.7}}, "300 °C": {"log10_of_the_rate_per_s": {"ωB97M-V": 5.3, "PBE0-D3(BJ)": 6.5, "r²SCAN-D4": 5.7, "ωB97M(2)": 5.1}, "spread_across_methods_in_powers_of_ten": 1.4, "in_ωB97M-V": {"set_by": "the products' parting", "ΔH_kJ_per_mol": 135, "log10_of_the_prefactor_of_exp(−ΔH/RT)_per_s": 17.5}}, "400 °C": {"log10_of_the_rate_per_s": {"ωB97M-V": 7.1, "PBE0-D3(BJ)": 8.1, "r²SCAN-D4": 7.5, "ωB97M(2)": 6.9}, "spread_across_methods_in_powers_of_ten": 1.2, "in_ωB97M-V": {"set_by": "the products' parting", "ΔH_kJ_per_mol": 133, "log10_of_the_prefactor_of_exp(−ΔH/RT)_per_s": 17.4}}}, "species": [{"species": "[Zr(OMe)4]2", "name": "tetramethoxozirconium dimer", "formula": "C8H24O8Zr2", "spin": "singlet", "starts_relaxed": {"by the learned potential": 88, "by DFT, until clearly higher": 4}, "in_PBE0-D3(BJ)": {"bonds_to_the_centre": [{"ligand": "OMe", "count": 4, "distances_Å": {"Zr–O": 1.927}, "bond_order": 0.95, "relaxed_force_constant_N_per_m": 329, "ligand's_intrinsic_charge_e": -0.4}, {"ligand": "OMe", "count": 2, "binds": "bridging", "distances_Å": {"Zr–O": [2.115, 2.223]}, "sum_of_those_bonds'_orders": 0.89, "ligand's_intrinsic_charge_e": -0.43}, {"ligand": "OMe", "count": 2, "distances_Å": {"Zr–O": 1.937}, "bond_order": 0.95, "relaxed_force_constant_N_per_m": 349, "ligand's_intrinsic_charge_e": -0.39}], "angles_degrees": {"O–Zr–O": [69, 90, 91, 101, 102, 112, 121, 122, 160]}, "distance_between_the_centres_Å": 3.575, "bond_order_between_the_centres": 0.0, "centre's_charge_e": {"intrinsic": 1.62, "Bader": 2.68}, "dipole_moment_D": 0.15, "highest_filled_level_eV": -7.32, "orbital_gap_eV": 7.02, "zero_point_energy_kJ_per_mol": 873.0, "entropy_at_298_K_J_per_mol_K": 881, "strongest_harmonic_infrared_bands_[cm⁻¹,km/mol]": [[523, 608], [1213, 2368], [1248, 632], [2994, 780], [3060, 405]], "atoms_Å": "Zr 0.000 0.000 0.000; C 0.569 -1.578 -2.830; O 0.465 -1.017 -1.569; H 0.705 -2.663 -2.761; H 1.426 -1.164 -3.372; H -0.332 -1.386 -3.424; C -2.121 -1.005 2.188; O -0.795 -0.947 1.717; H -2.431 -2.047 2.309; H -2.797 -0.516 1.484; H -2.198 -0.507 3.159; C -2.990 1.182 -0.818; O -1.758 0.661 -0.474; H -3.754 0.927 -0.073; H -3.325 0.792 -1.785; H -2.948 2.275 -0.890; C 1.547 2.911 0.051; O 1.004 1.640 0.119; H 1.918 3.229 1.031; H 2.386 2.940 -0.654; H 0.800 3.642 -0.282; Zr 0.801 -1.990 2.861; C -0.041 -0.400 5.633; O 0.265 -1.018 4.434; H -0.358 0.635 5.468; H -0.853 -0.925 6.148; H 0.828 -0.385 6.301; C 2.918 -0.998 0.664; O 1.594 -1.040 1.145; H 3.274 0.036 0.635; H 3.575 -1.582 1.310; H 2.961 -1.407 -0.349; C 3.823 -2.965 3.815; O 2.571 -2.587 3.371; H 4.608 -2.632 3.124; H 4.039 -2.531 4.798; H 3.896 -4.055 3.901; C -0.627 -4.954 2.716; O -0.152 -3.654 2.688; H -1.031 -5.240 1.738; H -1.427 -5.061 3.457; H 0.170 -5.660 2.973"}}, {"species": "Zr(OMe)4", "name": "tetramethoxozirconium", "formula": "C4H12O4Zr", "spin": "singlet", "starts_relaxed": {"by the learned potential": 32, "by DFT, until clearly higher": 1}, "in_PBE0-D3(BJ)": {"bonds_to_the_centre": [{"ligand": "OMe", "count": 4, "distances_Å": {"Zr–O": 1.925}, "bond_order": 0.95, "relaxed_force_constant_N_per_m": 377, "ligand's_intrinsic_charge_e": -0.4}], "angles_degrees": {"O–Zr–O": [109, 110]}, "centre's_charge_e": {"intrinsic": 1.61, "Bader": 2.65}, "dipole_moment_D": 0.03, "highest_filled_level_eV": -7.53, "orbital_gap_eV": 7.26, "zero_point_energy_kJ_per_mol": 433.3, "entropy_at_298_K_J_per_mol_K": 524, "strongest_harmonic_infrared_bands_[cm⁻¹,km/mol]": [[217, 103], [521, 440], [1214, 2109], [3001, 506], [3067, 322]], "atoms_Å": "Zr 0.000 0.000 0.000; C -1.742 -0.353 2.793; O -1.010 -0.211 1.626; H -2.672 -0.900 2.606; H -1.169 -0.903 3.548; H -2.002 0.626 3.211; C -1.536 -1.560 -2.483; O -0.898 -0.911 -1.440; H -0.898 -2.345 -2.902; H -2.468 -2.024 -2.142; H -1.782 -0.857 -3.287; C 3.031 -1.268 0.408; O 1.761 -0.743 0.234; H 3.212 -2.089 -0.294; H 3.156 -1.656 1.424; H 3.796 -0.502 0.240; C 0.242 3.221 -0.722; O 0.145 1.873 -0.421; H 1.284 3.504 -0.905; H -0.339 3.462 -1.619; H -0.137 3.833 0.103"}}], "notes_on_the_results": {"remarks": ["The dimer is bridged by 2 OMe."]}, "run_times": ["search over shapes, conformers and spins, with the learned potential OrbMol-v2, 2 runs (21 to 42 atoms): 115 to 1,659 s each on 4 vCPUs (AMD EPYC).", "PBE0-D3(BJ) relaxations and vibrations, in the DFT code (42 atoms): 5,212 s on 16 vCPUs (AMD EPYC).", "single points in four functionals, with PBE0's charges and bond orders, in the DFT code (42 atoms): 529 s on 16 vCPUs (AMD EPYC).", "PBE0-D3(BJ) relaxations and vibrations, in the DFT code (21 atoms): 233 s on 8 vCPUs (AMD EPYC).", "single points in four functionals, with PBE0's charges and bond orders, in the DFT code (21 atoms): 159 s on 8 vCPUs (AMD EPYC).", "PBE0 single points without and with spin–orbit coupling, in the DFT code (42 atoms): 45 s on 16 vCPUs (AMD EPYC).", "PBE0 single points without and with spin–orbit coupling, in the DFT code (21 atoms): 18 s on 8 vCPUs (AMD EPYC)."]}